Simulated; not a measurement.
{"formula": "KAu4In6", "space_group": "P-6m2", "property": "plasma frequency and Fermi velocity", "method": {"name": "r²SCAN", "program": "The DFT code and BoltzTraP2 26.3.1", "known_error": "In our tests on 28 metals, its plasma frequencies missed the measured ones by 13% in the median and were mostly too high, most of all in the magnets Fe and FeSn, at 1.7 and 2.6 times the measured."}, "notes": ["BoltzTraP2 interpolated the bands from 1176 irreducible k-points. The sums over the Fermi surface are at 300 K, without spin–orbit coupling. The plasma frequency is Drude's, unscreened. All electrons are taken to have one mean free path λ, which isn't calculated. Correlations that make electrons heavier are left out."], "values": {"plasma_frequency_eV": 5.08, "rms_fermi_velocity_1e5_m_per_s": 9.09, "resistivity_times_mean_free_path_1e-16_ohm_m2": 18.0, "lowest_plasma_frequency_eV": 4.52, "highest_plasma_frequency_eV": 6.05, "resistivity_times_mean_free_path_along_best_axis_1e-16_ohm_m2": 13.3, "resistivity_times_mean_free_path_along_worst_axis_1e-16_ohm_m2": 22.0}, "structure": {"cell": {"a": 8.132, "c": 4.477}, "sites": [["K", "1a", 0, 0, 0], ["Au", "1c", "1/3", "2/3", 0], ["Au", "3k", 0.7963, 0.2037, 0.5], ["In", "3j", 0.5345, 0.4655, 0], ["In", "3k", 0.1959, 0.8041, 0.5]], "relaxed_in": "r²SCAN", "starting_structure": "a measured one from the Crystallography Open Database"}, "ground_state": {"method": "r²SCAN", "program": "dft", "energy_above_hull_meV_per_atom": 7, "magnetic_order": "none"}, "notes_on_the_results": {"notes": ["The plasma frequency is 4.52 eV in the ab plane and 6.05 along c, with a root mean square of 5.08. On their own k-mesh, these sums have 0.28 states per eV and atom at the Fermi level.", "The resistivity times λ is 22.0 × 10⁻¹⁶ Ω m² in the ab plane and 13.3 along c, with a harmonic mean of 18.0."]}, "run_times": {"this_property": ["r²SCAN single point with band energies (11 atoms, 225 k-points, bands at 42 k-points): 34 s on 4 vCPUs (AMD EPYC).", "r²SCAN single point with band energies, 8 runs (11 atoms, 225 k-points): from 15 s (bands at 80 k-points) to 76 s (bands at 1,176 k-points) on 16 vCPUs (AMD EPYC), summing to 4.2 min.", "BoltzTraP2, band interpolation and Boltzmann transport, 5 runs (11 atoms, 6 bands): from 10 s (42 irreducible k-points) to 20 s (1,176 irreducible k-points) on 4 vCPUs (AMD EPYC), summing to 62 s.", "Together these used 74 vCPU-minutes."]}}